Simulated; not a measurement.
{"formula": "LiScGe2O6", "space_group": "P2_1/c", "property": "band gap", "method": {"name": "HSE06, without phonons or spin–orbit coupling, but for the values that name the coupling", "program": "dft", "known_error": "In our tests on crystals other than halides to which it gave 4 to 6 eV, HSE06 missed 14 measured band gaps by 0.4 eV on average, nearly always too narrow, and 28 edges of absorption by as much, either way."}, "structure": {"cell": {"a": 9.695, "b": 9.108, "c": 5.457, "beta": 102.73}, "sites": [["Li", "4e", 0.2467, 0.0037, 0.4675], ["Sc", "4e", 0.2486, 0.647, 0.4673], ["Ge", "4e", 0.0544, 0.1635, 0.8099], ["Ge", "4e", 0.4498, 0.1613, 0.249], ["O", "4e", 0.1089, 0.1898, 0.1397], ["O", "4e", 0.1336, 0.0052, 0.7383], ["O", "4e", 0.1319, 0.6675, 0.7531], ["O", "4e", 0.365, 0.6699, 0.1847], ["O", "4e", 0.3798, 0.2125, 0.509], ["O", "4e", 0.381, 0.5121, 0.6906]], "relaxed_in": "r²SCAN", "starting_structure": "a calculated one from the Materials Project"}, "values": {"band_gap_eV": 5.7, "gap_type": "direct", "valence_top_at": "Γ", "conduction_bottom_at": "Γ", "least_direct_gap_eV": 5.7, "band_gap_with_spin_orbit_eV": 5.7}, "ground_state": {"method": "r²SCAN", "program": "dft", "energy_above_hull_meV_per_atom": 1, "band_gap_eV": 4.53, "magnetic_order": "none"}, "notes_on_the_results": {"notes": ["Spin–orbit coupling doesn't change the gap in r²SCAN on this structure, and so is taken not to change HSE06's."]}, "run_times": {"this_property": ["HSE06 single point with band energies (40 atoms, 12 k-points, bands at 7 k-points): 36 s on 16 vCPUs (AMD EPYC).", "r²SCAN+SOC single point with band energies (40 atoms, 24 k-points, with a search for the band edges over many further k-points): 36 s on 16 vCPUs (AMD EPYC).", "Together these used 19 vCPU-minutes.", "Of these, the runs added for a study of the band edges with spin–orbit coupling (methods run: r²SCAN+SOC) used 9.6 vCPU-minutes.", "A calculation may also rest on runs that weren't added for it."]}}